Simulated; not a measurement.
{"formula": "BaSi6ON8", "space_group": "Imm2", "property": "point defect", "of": {"defect": "Si vacancy", "site": ["Si", "4d", 0, 0.339, 0.4615]}, "method": {"name": "HSE06 supercell at one k-point, with the atoms held where r²SCAN left them after a search in PBEsol, and corrected for its size", "program": "VASP 6.6.1, with our DFT code for the band gap and the permittivities, and pydefect 0.10.1 for the correction", "known_error": "This sort of defect wasn't checked systematically, but donors' levels deeper than 0.1 eV were 0.3 eV from measured ones on average, and anion vacancies' 0.5 eV; it binds localised holes less deeply than our study in r²SCAN, by up to 2 eV in the widest gaps."}, "notes": ["The remaining notes are on the crystal's structure and ground state.", "The gap in r²SCAN is typically 20 to 30% too narrow, by our tests."], "caution": "Some of these results are doubtful; see the notes after them.", "values": {"host_band_gap_eV": 5.62, "stable_charges": null, "transition_levels": [{"charges": "+4/+3", "above_valence_band_eV": null, "below_conduction_band_eV": null}, {"charges": "+3/+2", "above_valence_band_eV": null, "below_conduction_band_eV": null}, {"charges": "+2/+1", "above_valence_band_eV": null, "below_conduction_band_eV": null}, {"charges": "+1/-3", "above_valence_band_eV": null, "below_conduction_band_eV": null}, {"charges": "-3/-4", "above_valence_band_eV": 2.51, "below_conduction_band_eV": 3.11}]}, "structure": {"cell": {"a": 8.12, "b": 9.717, "c": 4.841}, "sites": [["Ba", "2a", 0, 0, 0], ["Si", "4d", 0, 0.339, 0.4615], ["Si", "8e", 0.1959, 0.3406, 0.9653], ["O", "2b", 0, 0.5, 0.379], ["N", "4c", 0.2282, 0, 0.4356], ["N", "4d", 0, 0.3121, 0.8111], ["N", "8e", 0.1747, 0.2776, 0.3037]], "relaxed_in": "r²SCAN", "starting_structure": "a calculated one from the Materials Project"}, "ground_state": {"method": "r²SCAN", "program": "our DFT code", "energy_above_hull_meV_per_atom": 0, "magnetic_order": "none"}, "notes_on_the_results": {"notes": ["Charges from +4 to −4 were calculated, in a supercell of 64 atoms whose images lie 9.5 Å apart. There, at one mean-value k-point, away from Γ, VASP relaxed 67 defect structures with PBEsol, and then, with r²SCAN, the best at each charge that the defect held. A relaxation stops, often at its first step in the second functional, once it is predicted to gain under 4 meV more in the first or 8 meV in the second, and that gain is counted. One that runs out of steps may have up to 50 meV left. The size correction (after Kumagai and Oba) uses a static permittivity of 11.3 to 11.9 by axis. Of two sites it is on the one that is lowest at a charge of −4, by 0.64 eV in PBEsol. Its other charges were started only there, and on another site its levels may differ.", "VASP then ran HSE06 on eight of the defect's structures and on the perfect cell, with the atoms held. Those are the states that were stable in r²SCAN or might become so, and the hybrid hasn't tested any other charge. The valence-band top is the perfect cell's highest level, moved by r²SCAN's step from its k-point to the true top, and the gap of 5.6 eV is HSE06's by our DFT code.", "The study in r²SCAN has these doubts. The closed shell at a charge of 0 came out unstable beside a stable open one, from whose structure it wasn't started. So a lower form or spin of it may have been missed, and its energy and levels aren't settled. By this method a hole also traps itself in the perfect crystal, by 0.46 eV, so no more than the rest of its depth binds it to the defect. Whether a charge more positive than −2 is stable isn't known, since that turns on an energy that this method can't give. The hybrid ran only on its structures, so a level beside a charge of 0 isn't settled here either.", "As the Fermi level rises through the gap, the defect's charge seems to go from +4 to +3, then +2, then +1, then −3, then −4. (+4/+3) isn't settled, and came out 0.11 eV above the valence-band top and 5.51 eV below the conduction-band bottom. (+3/+2) isn't settled, and came out 0.44 eV above the valence-band top and 5.19 eV below the conduction-band bottom. (+2/+1) isn't settled, and came out 1.65 eV above the valence-band top and 3.97 eV below the conduction-band bottom. (+1/−3) isn't settled: at a charge of −1, a further hole may well be held like the one before it, but this method can't show by how much. The charge of +1 may not be stable at all, since the state at a charge of −2 may lie lower. (−3/−4) lies 2.51 eV above the valence-band top and 3.11 eV below the conduction-band bottom.", "Counting from the valence-band top, the study from r²SCAN's energies, in the same gap, has (+4/+3) at 0.27 eV; (+3/+2) at 0.31 eV; (+2/+1) at 1.67 eV; (+1/−3) unsettled at 1.72 eV; (−3/−4) at 2.91 eV. That study's energy at a charge of −3 isn't plain r²SCAN's, whose self-interaction tends to spread a carrier. The trapped hole's energy is taken from its orbital, as calculated in the same structure without that carrier. Not all of that study's levels are settled.", "At a charge of −4, its nearest O (at first 1.61 Å away) moves about 0.55 Å outwards, and its 3 nearest N (at first 1.72 Å away) move about 0.15 Å outwards. At a charge of −3, with one unpaired electron and 70% of the atoms' spin on one N, its nearest O (at first 1.61 Å away) moves about 0.5 Å outwards, and its 3 nearest N (at first 1.72 Å away) move about 0.15 Å outwards. At a charge of +1, with one unpaired electron and 71% of the atoms' spin on one N, one N atom nearby moves 1.8 Å, into the empty site, and then has 2 N at 1.43 to 1.47 Å. At a charge of +2, one N atom nearby moves 1.8 Å, into the empty site, and then has 2 N at 1.31 to 1.35 Å. At a charge of +3, with one unpaired electron and 54% of the atoms' spin on one N, one N atom nearby moves 2.1 Å, into the empty site, and then has 1 O at 1.38 Å and 2 N at 1.38 Å.", "At a charge of +1, HSE06 leaves a force of 1.0 eV/Å, net of any in the perfect cell, on an atom, so that state might gain up to some tenths of an eV by relaxing. With self-interaction taken out, the study in r²SCAN traps a hole 2.91 eV from the valence-band top, at a charge of −3. Methods can differ by half an eV or more on such a carrier, even on one structure.", "At a charge of −2 or above, the vacancy's holes can bond the anions around it in many ways. So further starting structures brought those anions together, or moved one towards the empty site. The most promising new structures, if any, were also relaxed in r²SCAN, and count where it finds them clearly lower. A still lower one isn't ruled out. That near the valence-band top, and at so high a charge, (+4/+3) may not lie in the gap at all, given the error of the correction for the cell's size.", "These further numbers aren't settled. By HSE06's own states, at +4, +3, +2, +1, 0, −3 and −4, (+1/−3) lies 1.82 eV above the valence-band top.", "At a charge of +3 it has in effect become N on Si's site beside a vacancy of N. No barrier to that change was calculated, so a plain vacancy may persist, with other levels. Only the nearest neighbours are listed, so longer bonds may be left out.", "HSE06 often makes so wide a gap too narrow, by a few tenths of an eV or, in the widest, by over 2 eV, so levels may lie further from one edge or both than is given, and one just inside the true gap may be missed."]}, "run_times": {"this_property": ["Our DFT code, r²SCAN single point (16 atoms, 45 k-points): 7 s on 4 vCPUs (AMD EPYC).", "Our DFT code, HSE06 single point with band energies (16 atoms, 32 k-points, bands at 3 k-points): 35 s on 16 vCPUs (AMD EPYC).", "Our DFT code, r²SCAN single point with band energies (16 atoms, 108 k-points, bands at 4 k-points): 18 s on 4 vCPUs (AMD EPYC).", "Our DFT code, r²SCAN DFPT Γ-point phonons, permittivity and Born charges with their ground state (16 atoms, 45 k-points, further k-points of its own for the field's response): 31 s on 16 vCPUs (AMD EPYC).", "pydefect, finite-size charge corrections, 81 runs: 1 to 5 s each on 4 vCPUs, summing to 3.4 min.", "Its runs, timed or not, include those on the perfect crystal, and the semilocal search for the defect's structures."]}}